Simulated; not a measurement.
{"formula": "Cs5RbBi2", "space_group": "P-6m2", "property": "orbital make-up of the electronic states", "method": {"name": "r²SCAN+rVV10, with Löwdin's projections of the states", "program": "our DFT code", "known_error": "In our tests on 61 crystals, our DFT code and VASP agreed within 0.05 eV on a centre and 1 point on a share nine times in ten, but another choice of orbitals often changes a share by 10 to 60% of itself, and typically moves a centre by 0.1 eV, or by 0.3 for an early metal's d and 0.7 for a metal's p."}, "notes": ["Our DFT code projects the states on free atoms' orbitals, made orthogonal by Löwdin's method, and our own script averages over energy, so counts and shares are approximate.", "A shell's centre is the mean energy of the middle 80% of its filled states, over all its element's atoms, and its marks are the means around their 10% and 90% points. Its count includes its share of the bonds, so a formally empty shell has one too.", "Energies are from the valence-band top, and states are counted down to −17 eV. A shell may have gaps between its marks, so its centre is a mean and needn't be a level. Weight in a distant band can pull a mark far out, and the centre too.", "The shares of the highest filled and the lowest empty state are means over any states that are degenerate with them. Those within 0.3 eV can differ, since a flatter band nearby can outweigh that state.", "The empty d shell of Cs isn't projected on, so the other atoms' shares take in part of that weight.", "These states are calculated without spin–orbit coupling, which would split Bi 6p, Cs 5p and Rb 4p, and could mix or swap the make-up of the band edges.", "The remaining notes are on the crystal's structure and ground state.", "Without spin–orbit coupling, the gap in r²SCAN+rVV10 of a compound of Pb, Bi or Po can be far wider than the real one, as it is in PbTe and Bi₂Te₃."], "caution": "Some of these results are doubtful; see the notes after them.", "structure": {"cell": {"a": 6.565, "c": 11.833}, "sites": [["Cs", "1a", 0, 0, 0], ["Cs", "2h", "1/3", "2/3", 0.3336], ["Cs", "2i", "2/3", "1/3", 0.1651], ["Rb", "1b", 0, 0, 0.5], ["Bi", "1c", "1/3", "2/3", 0], ["Bi", "1f", "2/3", "1/3", 0.5]], "relaxed_in": "r²SCAN+rVV10", "starting_structure": "a calculated one from the Open Quantum Materials Database"}, "values": {"filled_shells": {"Cs 5p": {"electrons_per_atom": 6.0, "centre_eV": -10.07, "lower_mark_eV": -10.5, "upper_mark_eV": -9.7}, "Rb 4p": {"electrons_per_atom": 6.0, "centre_eV": -12.55, "lower_mark_eV": -12.7, "upper_mark_eV": -12.5}, "Bi 6s": {"electrons_per_atom": 1.8, "centre_eV": -8.98, "lower_mark_eV": -10.1, "upper_mark_eV": -8.7}, "Bi 6p": {"electrons_per_atom": 4.7, "centre_eV": -0.45, "lower_mark_eV": -0.9, "upper_mark_eV": -0.1}}, "shares_within_0.3_eV_of_the_valence_band_top_percent": {"Bi 6p": 88, "the rest": 12}, "shares_within_0.3_eV_of_the_conduction_band_bottom_percent": {"Bi 6p": 14, "Bi 6s": 11, "the rest": 75}, "shares_of_the_highest_filled_state_percent": {"Bi 6p": 92, "the rest": 8}, "shares_of_the_lowest_empty_state_percent": {"Bi 6s": 14, "the rest": 86}}, "ground_state": {"method": "r²SCAN+rVV10", "program": "our DFT code", "energy_above_hull_meV_per_atom": 21, "magnetic_order": "none"}, "notes_on_the_results": {"notes": ["The highest energy at which Cs 5p holds most of the states is −9.59 eV, and the next band begins 0.40 eV above that. The highest energy at which Rb 4p holds most of the states is −12.44 eV, and the next band begins 1.70 eV above that.", "The rest of the states lies in shells that aren't named, such as most elements' outer s, or in no orbital, as between the atoms. At the conduction-band bottom it is so large that the named shells are a poor description. Most metals' empty p shells aren't projected on, so their neighbours' counts and shares take in part of that weight.", "The remaining notes are on the crystal's structure and ground state.", "Spin–orbit coupling takes the ground state's density of states at the Fermi level from 0.00 to 0.21 per eV per atom."]}, "run_times": {"this_property": ["Our DFT code, r²SCAN+rVV10 single point with density of states (8 atoms, 108 k-points, 500-point k-mesh for the density of states): 48 s on 16 vCPUs (Intel Xeon)."]}}